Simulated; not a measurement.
{"formula": "Ag2PS5", "space_group": "Cm", "property": "orbital make-up of the electronic states", "method": {"name": "r²SCAN+rVV10, with Löwdin's projections of the states", "program": "our DFT code", "known_error": "In our tests on 61 crystals, our DFT code and VASP agreed within 0.05 eV on a centre and 1 point on a share nine times in ten, but another choice of orbitals often changes a share by 10 to 60% of itself, and typically moves a centre by 0.1 eV, or by 0.3 for an early metal's d and 0.7 for a metal's p."}, "notes": ["Our DFT code projects the states on free atoms' orbitals, made orthogonal by Löwdin's method, and our own script averages over energy, so counts and shares are approximate.", "A shell's centre is the mean energy of the middle 80% of its filled states, over all its element's atoms, and its marks are the means around their 10% and 90% points. Its count includes its share of the bonds, so a formally empty shell has one too.", "Energies are from the Fermi level, and states are counted down to −12 eV, or −17 for P 3p and S 3p. A shell may have gaps between its marks, so its centre is a mean and needn't be a level. Weight in a distant band can pull a mark far out, and the centre too.", "Densities of states are of both spins, and are converged to about 5%, except beside narrow peaks and in dips. Those at the Fermi level are averaged over about 0.1 eV, so beside a steep edge they take in its tail.", "The rest of the states lies in shells that aren't named, such as most elements' outer s, or in no orbital, as between the atoms. Most metals' empty p shells aren't projected on, so their neighbours' counts and shares take in part of that weight."], "caution": "The crystal's structure or ground state is in some doubt; see the notes after the results.", "values": {"filled_shells": {"Ag 4d": {"electrons_per_atom": 9.7, "centre_eV": -3.98, "lower_mark_eV": -5.3, "upper_mark_eV": -2.6}, "P 3p": {"electrons_per_atom": 2.8, "centre_eV": null, "lower_mark_eV": null, "upper_mark_eV": -3.3}, "S 3p": {"electrons_per_atom": 4.4, "centre_eV": -3.63, "lower_mark_eV": -7.1, "upper_mark_eV": -1.0}}, "states_at_the_fermi_level_per_eV_per_atom": 0.33, "mean_states_per_eV_per_atom_in_ranges_from_the_fermi_level": {"−1.5 to 0 eV": 0.44, "−0.3 to 0 eV": 0.31, "0 to 0.3 eV": 0.3, "0 to 1.5 eV": 0.088}, "shares_at_the_fermi_level_percent": {"S 3p": 74, "Ag 4d": 21, "P 3p": 1, "the rest": 5}, "states_at_the_fermi_level_per_eV_per_atom_of_its_element": {"Ag 4d": 0.28, "P 3p": 0.016, "S 3p": 0.39}}, "structure": {"cell": {"a": 7.622, "b": 9.842, "c": 5.519, "beta": 122.11}, "sites": [["Ag", "4b", 0, 0.2363, 0], ["P", "2a", 0.2551, 0, 0.6144], ["S", "2a", -0.1034, 0, 0.7905], ["S", "2a", 0.4312, 0, 0.0421], ["S", "2a", 0.9248, 0, 0.4476], ["S", "4b", 0.3099, 0.18, 0.4817]], "relaxed_in": "r²SCAN+rVV10", "starting_structure": "a calculated one from the Alexandria database"}, "ground_state": {"method": "r²SCAN+rVV10", "program": "our DFT code", "energy_above_hull_meV_per_atom": 106, "magnetic_order": "none"}, "notes_on_the_results": {"notes": ["Part of P 3p lies far down, among the s bands, which pull its lower mark down to −14.1 eV, and can pull its centre too, which comes out at −8.27 eV, so neither is given as a value.", "Within 1.5 eV of the Fermi level the density of states, per eV and atom and averaged over about 0.1 eV, is highest (0.91) at −1.30 eV. It stays above half of that from −1.83 to −1.12 eV, which reaches beyond those 1.5 eV. Unaveraged, it is under 0.002, as in a gap or a very light band, from about +0.73 to +1.33 eV.", "The remaining notes are on the crystal's structure and ground state.", "The crystal's relaxation moved far from the starting structure."]}, "run_times": {"this_property": ["Our DFT code, r²SCAN+rVV10 single point with density of states (8 atoms, 392 k-points, 2,016-point k-mesh for the density of states): 44 s on 16 vCPUs (AMD EPYC)."]}}